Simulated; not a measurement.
{"formula": "GeAtBr", "space_group": "P3m1", "property": "one free layer's structure and bands, and the energy to peel it off the crystal", "method": {"name": "r²SCAN+rVV10", "program": "dft", "known_error": "In our tests its exfoliation energies lay within the wide scatter of measurements for three crystals and 35% under the one measurement for a fourth, the gaps of 11 monolayers were on average a fifth narrower than tunnelling spectra give on a substrate (which itself narrows them), and the ionisation energies of three dichalcogenides were within 0.15 eV of the usual values on a substrate, so that with the narrow gaps their affinities came out 0.4 to 0.6 eV too large, while wide-gap BN's ionisation energy was 1.5 eV too small."}, "notes": ["A layer's two faces differ, and the crystal's layers all point one way, so the free layer's energy includes that of the field across it, which the crystal lacks.", "Here k is in the reciprocal vectors of the layer's cell.", "The layer is polar, so its ionisation energies and affinities are for its lower face and then its upper one, by the heights in its structure.", "The layer's values leave out spin–orbit coupling, which can narrow a gap by several tenths of an eV, and move its edges, where they have At states.", "The layer was relaxed with about 14 Å of vacuum between its images, keeping its symmetry, and wasn't tested for distortions or unstable vibrations. Its cell is converged to about 0.3% by its stress, with any steps made between relaxations in fixed cells.", "The space group and the ground state are the bulk crystal's, as are the sizes of the errors in the later notes, though their warnings about the method hold for the layer too.", "The remaining notes are on the crystal's structure and ground state.", "Nearly all the compounds of At from which the hull is built are copies of like elements' compounds, so a missing competing phase is likelier than usual.", "Spin–orbit coupling, left out unless a result names it, is strong in At. In our r²SCAN tests it raised four astatides' formation energies by 0.2 eV per At atom, lowered KAtF₄'s by as much, and narrowed the astatides' gaps by up to 0.9 eV.", "The gap in r²SCAN+rVV10 is typically 20 to 30% too narrow, by our tests.", "With spin–orbit coupling a gap in r²SCAN+rVV10 is usually too narrow, so it needn't be nearer the real one than the gap without."], "caution": "Some of these results are doubtful; see the notes after them.", "structure": {"free_layer": {"layer_group_in_its_standard_setting": "p3m1", "cell": {"a": 4.174, "b": 4.174, "gamma": 120.0}, "columns": ["element", "x", "y", "height_Å"], "atoms": [["Ge", 0.0, 0.0, -0.192], ["At", 0.6667, 0.3333, 1.696], ["Br", 0.3333, 0.6667, -1.696]], "relaxed_in": "r²SCAN+rVV10"}, "bulk_crystal": {"cell": {"a": 4.174, "c": 6.608}, "sites": [["Ge", "1a", 0, 0, 0], ["At", "1b", "1/3", "2/3", 0.2812], ["Br", "1c", "2/3", "1/3", 0.7665]], "relaxed_in": "r²SCAN+rVV10", "starting_structure": "a guess, made by putting other elements into another crystal's structure, with its cell estimated from like compounds, by learned potentials and a fit to DFT's volumes"}}, "values": {"exfoliation_energy_meV_per_Å2": 15.3, "exfoliation_energy_meV_per_atom": 77, "layer_band_gap_eV": 2.29, "layer_gap_is_direct": false, "layer_least_direct_gap_eV": 2.65, "layer_valence_top_at": "a point near k = (0.13, 0.11)", "layer_conduction_bottom_at": "Γ", "layer_ionisation_energy_eV": [6.57, 5.77], "layer_electron_affinity_eV": [4.28, 3.48], "layer_step_in_vacuum_level_eV": 0.8, "layer_magnetic_order": "none", "layer_thickness_between_outermost_nuclei_Å": 3.39, "layer_strain_when_freed_percent": 0.0, "layer_spacing_in_the_crystal_Å": 6.61, "shortest_contact_between_layers_Å": 4.01}, "ground_state": {"method": "r²SCAN+rVV10", "program": "dft", "energy_above_hull_meV_per_atom": 15, "magnetic_order": "none"}, "notes_on_the_results": {"notes": ["Where the edges lie is less sure than the gap, since other valleys may come close.", "The layer's gap in HSE06 isn't given, since that is set up only for a layer with a gap of its own whose two faces' vacuum levels differ by under 0.5 eV.", "In the DFT code's r²SCAN+rVV10, with no dipole correction, the layer's gap is 1.80 eV with spin–orbit coupling and 2.29 eV without. Without the dipole correction, the field of the layer's images can move both these results, so neither can be set against the 2.29 eV that it has with that correction.", "The gap with spin–orbit coupling isn't given as a value, since its run lacks a dipole correction.", "The shortest contact between the crystal's layers is At–Br, which may be partly a chemical bond, unlike those in the van der Waals crystals of our tests."]}, "run_times": {"this_property": ["r²SCAN+rVV10 single point, 7 runs (3 atoms): from 11 s (144 k-points) to 22 s (36 k-points, cell with vacuum) on 4 vCPUs (Intel Xeon), summing to 2.2 min.", "r²SCAN+rVV10 relaxation in a fixed cell, 2 runs (3 atoms, 36 k-points, cell with vacuum, 4 steps): 54 s each on 4 vCPUs (Intel Xeon).", "r²SCAN+rVV10 single point with band energies, 4 runs (3 atoms, 36 k-points, cell with vacuum): from 22 s (bands at 19 k-points) to 34 s (bands at 51 k-points) on 4 vCPUs (Intel Xeon), summing to 1.8 min.", "r²SCAN+rVV10+SOC single point with band energies (3 atoms, 36 k-points, bands at 10 k-points, cell with vacuum): 55 s on 4 vCPUs (Intel Xeon).", "r²SCAN+rVV10+SOC single point with band energies (3 atoms, 36 k-points, with a search for the band edges over many further k-points, cell with vacuum): 32 s on 16 vCPUs (Intel Xeon).", "Together these used 35 vCPU-minutes."]}}